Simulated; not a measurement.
{"formula": "Nb3Ru4Ge", "space_group": "R-3m", "property": "Mössbauer parameters", "of": {"nucleus": "99Ru"}, "method": {"name": "r²SCAN", "program": "dft", "known_error": "In our tests its isomer shifts missed 11 measured ones by 0.06 mm/s on average, of a range of 1.9."}, "notes": ["The parameters are for atoms at rest. Velocities are for the γ ray of 89.4 keV. The coupling is eQVzz, for the excited level's tabulated quadrupole moment Q of +231 mb (Stone, IAEA, INDC(NDS)-0833, 2021). A site's number counts its element's sites in the structure's order.", "The hyperfine field rests on the calculated magnetic order, leaves out its orbital and dipolar parts, which can be as large, and isn't given as a value. In our tests on two oxides, with parallel spins, it was 0.9 and 2.9 times the measured one.", "The isomer shift is against Ru metal, from the density at the nucleus by a straight line that is fitted to the measured shifts of 11 sites. Four of those are complex ions, which we calculated in salts of our own choice. We haven't compared this nucleus's calculated couplings with measured ones.", "The gradients are those of the magnetic state, whose order, uneven filling of the orbitals or slight distortion can give a site a gradient or an asymmetry that the structure's symmetry forbids."], "caution": "The crystal's structure or ground state is in some doubt; see the notes after the results.", "structure": {"cell": {"a": 4.372, "c": 22.02}, "sites": [["Nb", "3a", 0, 0, 0], ["Nb", "6c", 0, 0, 0.2502], ["Ru", "6c", 0, 0, 0.1277], ["Ru", "6c", 0, 0, 0.3824], ["Ge", "3b", 0, 0, 0.5]], "relaxed_in": "r²SCAN", "starting_structure": "a calculated one from the Alexandria database"}, "values": {"sites": {"Ru1": {"isomer_shift_mm_per_s": -0.35, "quadrupole_coupling_mm_per_s": -0.13, "Vzz_1e21_V_per_m2": -1.63, "asymmetry": 0, "Vzz_axis": "along c (towards a neighbouring Nb)", "contact_hyperfine_field_T": null}, "Ru2": {"isomer_shift_mm_per_s": -0.08, "quadrupole_coupling_mm_per_s": -0.18, "Vzz_1e21_V_per_m2": -2.32, "asymmetry": 0, "Vzz_axis": "along c (towards a neighbouring Ge)", "contact_hyperfine_field_T": null}}, "mean_isomer_shift_mm_per_s": -0.22}, "ground_state": {"method": "r²SCAN", "program": "dft", "energy_above_hull_meV_per_atom": 59, "magnetic_order": "ferromagnetic"}, "notes_on_the_results": {"notes": ["At Ru1 the calculation gives a contact hyperfine field of −2.9 T, counted as positive along the crystal's net spin moment.", "At Ru2 the calculation gives a contact hyperfine field of +3.1 T, counted as positive along the crystal's net spin moment.", "By Löwdin's projections, Ru1's d orbitals hold 7.41 electrons, and dxy + dx²−y² − (dxz + dyz)/2 − dz² is 0.00, with z along the axis of Vzz; Ru2's d orbitals hold 7.34 electrons, and dxy + dx²−y² − (dxz + dyz)/2 − dz² is −0.07, with z along the axis of Vzz. These counts move charge from anions to cations, so they compare only between sites with like neighbours, and to about 0.03 electron. A positive imbalance makes Vzz more positive, but uneven p orbitals, which aren't counted, often outweigh it.", "The remaining notes are on the crystal's structure and ground state.", "DFT often gives a metal weak moments that the real one lacks, so this one's may not be real.", "The ground state leaves out spin–orbit coupling, which is strong on Ru, and can change or remove the moments, and with them the order and any gap."]}, "run_times": {"this_property": ["r²SCAN single point with electric field gradients, 2 runs (8 atoms, spin-polarised): 55 s (1,728 k-points) and 79 s (4,000 k-points) on 16 vCPUs (AMD EPYC).", "r²SCAN single point (8 atoms, 864 k-points, spin-polarised): 29 s on 16 vCPUs (AMD EPYC).", "Together these used 43 vCPU-minutes."]}}